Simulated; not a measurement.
{"material": "amorphous Si₅₇C₃₇H₆ at 2.329 g/cm³", "nominal_atomic_percent": {"C": 37.0, "H": 6.0, "Si": 57.0}, "how_its_cells_were_made": "Learned potentials (NEPs) cooled 6 melts of about 102 atoms (starting temperature 3300 to 3700 K) at 29 to 460 K/ps, at the stated density. Of several coolings of each, the amorphous one of lowest energy was annealed by the learned potential PET-MAD. The amorphous ones were 5 from the NEP fitted to PBEsol. VASP, in r²SCAN+rVV10 without spin, then relaxed each glass's atoms at 0 K. Springs hindered gas molecules from forming while it was hot. The density is an input. So fast a quench leaves far more dangling bonds than a real film has, and the composition may really crystallise or unmix.", "remarks": ["Some of these results are doubtful; see the notes after them."], "cell": "Number 3 of 5. One cell's values scatter about the glass's.", "atoms_in_the_cell": {"C": 38, "H": 6, "Si": 58}, "structure": {"method": "A learned potential's quench, last relaxed in r²SCAN+rVV10 by our DFT code.", "cubic_cell_side_angstrom": 11.425, "positions_angstrom": {"C": [[10.02, 9.96, 6.17], [7.82, 10.63, 11.33], [1.49, 11.24, 0.02], [4.65, 1.59, 6.66], [5.56, 4.2, 2.2], [0.96, 0.05, 7.91], [1.56, 1.65, 5.27], [8.08, 3.73, 3.22], [5.57, 4.11, 5.07], [8.77, 3.15, 0.74], [2.45, 10.12, 3.02], [3.53, 0.49, 9.1], [3.49, 10.63, 6.02], [8.32, 8.91, 8.78], [8.99, 5.32, 7.97], [10.55, 2.53, 3.27], [9.52, 4.44, 5.39], [5.0, 7.28, 2.6], [11.03, 4.01, 2.84], [9.25, 0.55, 8.62], [2.97, 4.75, 3.09], [8.58, 1.23, 5.36], [6.6, 1.22, 1.81], [8.44, 10.23, 3.05], [5.89, 10.45, 8.87], [1.61, 2.08, 2.03], [4.15, 1.67, 3.7], [4.01, 6.22, 11.39], [7.36, 2.86, 7.49], [0.44, 5.72, 7.02], [0.68, 2.04, 10.2], [3.24, 6.15, 8.33], [6.04, 5.19, 9.17], [5.34, 10.17, 3.34], [10.62, 2.62, 7.47], [4.01, 9.55, 0.27], [2.15, 3.14, 7.81], [6.63, 7.83, 10.57]], "H": [[9.17, 5.82, 1.51], [1.88, 7.84, 0.5], [6.7, 5.48, 0.42], [1.46, 4.59, 0.83], [8.85, 7.11, 5.81], [5.49, 2.96, 10.77]], "Si": [[0.6, 1.34, 0.55], [3.18, 5.18, 10.03], [5.44, 0.54, 3.03], [6.4, 8.59, 8.84], [7.1, 3.03, 1.8], [1.58, 3.5, 9.56], [3.33, 1.08, 5.35], [9.77, 5.86, 9.61], [0.56, 6.75, 5.34], [3.32, 1.38, 1.99], [2.64, 5.76, 4.71], [8.49, 7.73, 10.23], [8.75, 8.38, 2.37], [4.43, 3.55, 3.6], [3.78, 9.71, 4.34], [10.41, 4.43, 7.04], [4.36, 7.35, 4.44], [9.07, 3.67, 10.42], [1.93, 10.01, 7.02], [7.63, 4.23, 8.66], [0.04, 7.02, 8.38], [8.82, 10.86, 4.91], [6.82, 7.19, 3.33], [1.71, 0.41, 9.66], [5.11, 1.2, 0.57], [0.9, 1.85, 6.99], [2.24, 5.0, 7.07], [9.85, 1.7, 1.55], [8.8, 1.75, 7.15], [5.9, 6.18, 10.8], [2.29, 7.85, 8.75], [1.45, 3.96, 2.18], [3.8, 2.21, 8.21], [7.22, 9.01, 0.52], [3.13, 7.95, 11.1], [5.2, 9.02, 1.74], [10.6, 10.88, 7.83], [8.35, 5.76, 6.24], [4.73, 10.97, 10.33], [8.15, 0.04, 1.52], [10.62, 5.27, 4.2], [6.97, 9.54, 4.14], [6.07, 2.74, 6.28], [4.95, 3.7, 9.55], [6.7, 4.79, 3.63], [4.33, 5.64, 1.83], [2.66, 10.47, 1.18], [7.95, 10.74, 9.5], [9.36, 4.42, 1.98], [10.36, 2.08, 9.27], [9.85, 8.78, 7.74], [0.21, 9.22, 5.51], [4.6, 11.26, 7.55], [9.1, 2.79, 4.45], [5.16, 6.42, 8.0], [5.87, 5.89, 5.82], [0.69, 1.56, 3.66], [0.83, 10.58, 3.68]]}}, "density": {"method": "It's an input.", "g_per_cm3": 2.33}, "pressure": {"method": "The static pressure at that density, in r²SCAN+rVV10 by our DFT code.", "known_error": "It was within 1.5 GPa of VASP's in 19 films. It depends on the quench, and isn't a prediction of a deposited film's stress.", "gpa": -7.3}, "thermal_conductivity": {"method": "Calculated by the harmonic theory of Allen and Feldman, in r²SCAN+rVV10 without spin, by our plane-wave PAW DFT code. That relaxed the cell's atoms again at its volume, to 0.003 eV/Å, and found its force constants by perturbation theory, at 500 eV and the k-point (¼, ¼, ¼). They were interpolated to 4×4×4 wavevectors. The long-ranged forces of the Born charges are left out in this cell, where the filled and empty levels at that k-point, which may be a defect's, lie within 0.5 eV, and the levels there are smeared by 0.05 eV. A mode's diffusivity sums its couplings to the others by the heat flux, and we gave that sum's delta function a Gaussian's standard deviation of 1.5 meV, which is four spacings of the lower half of the modes. The modes have Bose–Einstein statistics, and the structure is frozen at every temperature. Anharmonicity, the long free paths of sound waves, any electrons' heat and a film's interfaces are left out.", "known_error": "It failed its check, and can read far too low. For 17 films of silicon nitride, silicon and carbon at room temperature, it gave a median 0.7 of the measured value, and 0.4 to 1.0 for eight in ten. It told them apart no better than one constant does. Hydrogenated silicon came out at a third of the measured value, and a bulk diamond-like carbon at under a tenth. Three carbon films read 0.8 to 1.5 at room temperature, and 0.4 to 0.9 at 100 K.", "cautions": ["Some of these results are doubtful; see the notes after them."], "at_300_k_w_per_m_k": 0.861, "along_x_y_and_z_at_300_k_w_per_m_k": [0.9, 0.796, 0.885], "by_temperature_w_per_m_k": {"100 K": 0.407, "150 K": 0.6, "200 K": 0.725, "250 K": 0.806, "300 K": 0.861, "400 K": 0.924, "500 K": 0.958, "600 K": 0.978}, "notes_on_the_results": {"cautions": ["In this cell, halving or doubling the Gaussian changes the value at 100 K by 15%."]}}, "notes_on_the_results": {"remarks": ["1 of the 6 melts ended with crystallites or stacked layers, and is left out."]}, "run_times": ["r²SCAN+rVV10 relaxation, perturbation theory and Allen–Feldman sums in our DFT code (102 atoms): 691 s on 16 vCPUs (AMD EPYC)."]}